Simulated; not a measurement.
{"formula": "CrSbF10", "space_group": "P2_1/c", "property": "band gap", "method": {"name": "HSE06, without phonons or spin–orbit coupling, but for the values that name the coupling", "program": "dft", "known_error": "In our tests on 44 magnetic insulators of 3d metals, HSE06 missed the measured gap, mostly an edge of absorption, by 0.7 eV on average, and was usually too wide."}, "notes": ["Excitations within a partly filled d shell can absorb light far below this gap.", "That is with the moments along c, and is only an estimate, since a magnet's band edges may be other states in the two methods.", "Coordinates of k are in the reciprocal axes of the conventional cell.", "The remaining notes are on the crystal's structure and ground state.", "r²SCAN+U+rVV10 can choose the wrong magnetic order, or give one to a crystal that really has none."], "caution": "The crystal's structure or ground state is in some doubt; see the notes after the results.", "structure": {"cell": {"a": 5.354, "b": 9.859, "c": 11.879, "beta": 99.41}, "sites": [["Cr", "4e", 0.3306, 0.2451, 0.2106], ["Sb", "2a", 0, 0, 0], ["Sb", "2c", 0, 0, 0.5], ["F", "4e", 0.0388, 0.1968, 0.2308], ["F", "4e", 0.0856, 0.5788, 0.6445], ["F", "4e", 0.1296, 0.0856, 0.6482], ["F", "4e", 0.1825, 0.6571, 0.0459], ["F", "4e", 0.2098, 0.159, 0.0546], ["F", "4e", 0.2723, 0.0688, 0.4377], ["F", "4e", 0.2813, 0.5797, 0.453], ["F", "4e", 0.4143, 0.1741, 0.8362], ["F", "4e", 0.4576, 0.6848, 0.8617], ["F", "4e", 0.4919, 0.1012, 0.2504]], "relaxed_in": "r²SCAN+U+rVV10 (U = 1 eV on Cr)", "starting_structure": "a calculated one from the Materials Project"}, "values": {"band_gap_eV": 3.13, "gap_type": "direct", "valence_top_at": "zone-boundary point k = (0.5, 0, 0)", "conduction_bottom_at": "zone-boundary point k = (0.5, 0, 0)", "least_direct_gap_eV": 3.13, "band_gap_with_spin_orbit_eV": 3.13, "sizes_of_the_largest_moments_within_atomic_spheres_μB": {"Cr": 0.82}}, "ground_state": {"method": "r²SCAN+U+rVV10", "program": "dft", "energy_above_hull_meV_per_atom": 0, "band_gap_eV": 1.15, "band_gap_with_spin_orbit_eV": 1.15, "magnetic_order": "ferromagnetic", "kind_of_order_is_decided_in_this_method": false}, "notes_on_the_results": {"notes": ["Both edges belong to the majority spin.", "The valence bands are as high at Γ, to within 0.01 eV.", "Spin–orbit coupling doesn't change the gap in r²SCAN+U+rVV10 on this structure, and so is taken not to change HSE06's.", "The remaining notes are on the crystal's structure and ground state.", "The magnetic order is undecided, since the lowest states are too close to rank with confidence."]}, "run_times": {"this_property": ["HSE06 single point with band energies (48 atoms, 16 k-points, bands at 5 k-points, spin-polarised): 2.4 min on 32 vCPUs (AMD EPYC)."]}}